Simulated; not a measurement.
{"formula": "YZn2In", "space_group": "Pmma", "property": "optical response and colour of a metal", "method": {"name": "r²SCAN", "program": "dft", "known_error": "In our tests on 21 metals, its reflectance near 633 nm missed the measured one by 4 percentage points in the median, but by 19 to 28 in copper, TiN and AuAl₂, and in an earlier test by 38 in VN."}, "notes": ["The spectrum is that of independent particles, without local fields or spin–orbit coupling. The free electrons' damping isn't calculated, but taken as 0.1 eV. The transitions between bands are smeared by 0.1 eV, and their lifetimes, which would smooth peaks and dips, are left out.", "A reflectance is a flat surface's at normal incidence, and the colour is that of its mirror reflection in daylight. They and ε are means over polarisations. The film is free-standing and has that mean ε, and the sunlight is AM1.5G. The sphere is far smaller than the wavelength, and a value for a range is a mean over photon energy.", "The lowest plasmon is taken as the first energy at which ε₁ rises through zero with an ε₂ under 2, or under 5 if that zero is sharp. The strongest peak of energy loss can lie far higher. Over 8 eV ε₁ often grazes zero, so the plasmon can be many eV wide, and another zero could have counted. Its energy hasn't been tested against measurement."], "structure": {"cell": {"a": 5.184, "b": 4.2, "c": 7.419}, "sites": [["Y", "2e", 0.25, 0, 0.3011], ["Zn", "2b", 0, 0.5, 0], ["Zn", "2e", 0.25, 0, 0.9007], ["In", "2f", 0.25, 0.5, 0.6434]], "relaxed_in": "r²SCAN", "starting_structure": "a calculated one from the Alexandria database"}, "values": {"unscreened_plasma_energy_of_free_electrons_eV": 3.72, "least_unscreened_plasma_energy_over_polarisations_eV": 3.37, "polarisation_of_plasmon_and_onset": "along a", "lowest_plasmon_eV": 12.68, "interband_onset_eV": null, "reflectance_percent": {"450 nm": 59, "550 nm": 60, "633 nm": 60, "650 nm": 60}, "permittivity_at_633_nm": {"ε1": -2.8, "ε2": 27}, "interband_ε2": {"0.5 eV": 74, "0.75 eV": 47, "1 eV": 43, "1.25 eV": 30, "1.5 eV": 28, "2 eV": 27, "3 eV": 15, "5 eV": 7.0}, "plasmonic_quality_−ε1/ε2_at_633_nm": 0.1, "colour_CIELAB": {"L*": 82, "a*": -1, "b*": 1, "C*": 1}, "sunlight_absorbed_by_an_opaque_piece_percent": 38, "daylight_through_a_10_nm_film_percent": 17, "width_of_hyperbolic_range_eV": 0.0, "absorption_of_a_small_sphere_in_water_um2_per_um3": {"400 to 700 nm": 13, "700 to 1350 nm": 4.5}, "mean_interband_ε2_from_800_to_2500_nm": 41}, "ground_state": {"method": "r²SCAN", "program": "dft", "energy_above_hull_meV_per_atom": 85, "magnetic_order": "none"}, "notes_on_the_results": {"notes": ["The free electrons' plasma energy is 3.72 eV (4.0 along a, 3.8 along b and 3.4 along c). The plasmon is given for light polarised along a, where the crystal conducts best. That polarisation's ε₁ first rises through zero at 1.75 eV, but with an ε₂ of 24 that is too damped to count as a plasmon. The lowest zero that is sharp, or has little loss, is the plasmon at 12.68 eV.", "For light polarised along a, the ε₂ of the transitions between bands is already over 1 at 0.3 eV, the lowest energy that is looked at, so no onset is given. A clear window, in which it stays under 1 just above the plasmon, is looked for only where the plasmon lies under 5 eV.", "At 633 nm, depending on the polarisation, it reflects 57% along a, 61% along b and 63% along c, a contrast of 6 points.", "The absorption of a small sphere of it in water has no strong, clear peak between 0.5 and 5 eV, but rises to 69 μm² per μm³ by 5 eV. The sphere's plasmon needs ε₁ near −3.5 and a small ε₂.", "From 1.16 eV to 1.84 eV, ε₁ is negative for one polarisation and positive for another, and that is the widest of several such stretches. But to count as hyperbolic it has to be larger in size than ε₂ in both, and no such range is 0.05 eV wide. Within that stretch it comes nearest at 1.36 eV, where ε is −6.9 + 23i along a, 7.1 + 23i along b and −2.8 + 35i along c."]}, "run_times": {"this_property": ["r²SCAN single point with independent-particle optics (8 atoms, 378 k-points, 189-point k-mesh for the optics, 107 bands, k·p interpolation between the k-points): 73 s on 4 vCPUs (AMD EPYC)."]}}